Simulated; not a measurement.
{"formula": "Rb3YPu2S6", "space_group": "C2/m", "property": "band gap", "method": {"name": "HSE06, without phonons or spin–orbit coupling", "program": "dft", "known_error": "We have no test on such magnets, and in our tests on four magnetic dioxides of actinides HSE06 missed the measured gap by 0.3 eV on average."}, "notes": ["Whether the gap is direct is judged in the zone of the magnetic cell, which is 4 times as large as the crystal's primitive cell and folds its bands.", "Spin–orbit coupling, which is left out, splits a partly filled f shell, and may change this gap markedly.", "The remaining notes are on the crystal's structure and ground state.", "A partly filled 5f shell has several states in r²SCAN, and a calculation can end in one that is up to 0.1 eV per atom above the lowest, with another gap and another ranking of the magnetic orders.", "r²SCAN puts the filled 5f levels of plutonium too high and the empty ones too low, so the real gap may be much wider than r²SCAN's.", "r²SCAN+rVV10 can choose the wrong magnetic order, or give one to a crystal that really has none."], "caution": "The crystal's structure or ground state is in some doubt; see the notes after the results.", "values": {"band_gap_eV": 2.65, "gap_type": "indirect", "least_direct_gap_eV": 2.68, "band_gap_with_spin_orbit_eV": null}, "structure": {"cell": {"a": 7.144, "b": 12.376, "c": 7.944, "beta": 107.38}, "sites": [["Rb", "2a", 0, 0, 0], ["Rb", "4g", 0, 0.3327, 0], ["Y", "2d", 0, 0.5, 0.5], ["Pu", "4h", 0, 0.1666, 0.5], ["S", "4i", 0.2369, 0, 0.695], ["S", "8j", 0.2292, 0.3359, 0.6948]], "relaxed_in": "r²SCAN+rVV10", "starting_structure": "a calculated one from the Alexandria database"}, "ground_state": {"method": "r²SCAN+rVV10", "program": "dft", "energy_above_hull_meV_per_atom": 0, "band_gap_eV": 0.91, "band_gap_with_spin_orbit_eV": 0.74, "magnetic_order": "antiferromagnetic"}, "notes_on_the_results": {"notes": ["HSE06 with spin–orbit coupling isn't set up here for magnets. The change that the coupling makes in r²SCAN+rVV10 would leave a gap of 2.48 eV, but what it does to this partly filled shell there needn't hold in HSE06.", "The remaining notes are on the crystal's structure and ground state.", "The ground state's moments on plutonium are the spins alone, without the orbital moments that spin–orbit coupling brings. The real moments on plutonium, and their order, may be quite different, or they may vanish.", "In its magnetic order, a distortion shifts atoms by up to 0.02 Å, which is averaged out in the structure that is given.", "The ground state's band edges weren't searched for again with spin–orbit coupling, so its gap with that may be too wide."]}, "run_times": {"this_property": ["HSE06 single point with band energies, with its SCF unconverged, 2 runs (48 atoms, 4 k-points, bands at 6 k-points, spin-polarised): 6.8 to 17 min each on 32 vCPUs (Intel Xeon).", "PBEsol+U single point, 2 runs (48 atoms, 3 k-points, spin-polarised): 69 s to 16 min each on 4 vCPUs (Intel Xeon).", "PBEsol+U search for the lowest filling of the orbitals (48 atoms, 3 k-points, spin-polarised, light settings): 4.2 min on 16 vCPUs (Intel Xeon).", "HSE06 single point with band energies (48 atoms, 4 k-points, bands at 6 k-points, spin-polarised): 81 min on 32 vCPUs (Intel Xeon).", "Together these used 58 vCPU-hours."]}}